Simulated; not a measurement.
{"material": "amorphous Sc₀.₇Hf₀.₃O₁.₆₅ on GaN", "family": "amorphous insulators on GaN and silicon carbide", "design": {"channel": "GaN", "host": "Sc", "guest": "Hf", "share": 0.3, "nitrogen": 0}, "what": "one periodic stack of amorphous Sc₀.₇Hf₀.₃O₁.₆₅ and GaN(0001), with two interfaces", "formula": "Ga120Hf12Sc28H18N120O75", "method": "Quenched from the melt with the learned potential PET-MAD, and partly relaxed in r²SCAN with the channel's inner planes held. The barriers use this stack's line-up, HSE06 edges for the channel, and dielectric-dependent PBE0 edges for the vibrating glass. The channel is two mirrored halves, whose backs are capped with hydrogen and face each other across a gap.", "check_against_measurements": {"summary": "Barriers for holes were compared with 18 photoemission values from three groups, mostly of simple oxides on GaN. A change of insulator within one group's values was 0.63 eV off, against 1.03 eV for predicting no change, but among the metal oxides alone it was hardly better than predicting no change. Barriers for electrons failed the same check (1.6 eV off, no better than no change), and oxynitrides, the interface's own dipole and the other properties are unchecked.", "properties": {"barrier for holes": {"bar": "missed, with an error in a change of 0.63 eV, where 0.5 was allowed and predicting no change gives 1.03", "least_change_taken_as_resolved": "0.65 eV"}}, "failed": {"barrier for electrons": "an error in a change of 1.63 eV, against a bar of 0.50 and 1.60 for predicting no change"}}, "known_limit": "Against 12 measured cases on GaN and SiC, ten of this method's conduction edges were within about 0.8 eV, as often high as low. MgO's was about 3 eV too low, and that of an oxide of Al and Ti 1.5 eV too high. So a change in the barrier for electrons between insulators was no better than predicting none.", "caveats": ["By our own rule, a cell is partly crystallised if its cations' strongest Bragg peak is over half a perfect crystal's. Glassy ones have 0.15 to 0.4 of it, and some lie between.", "The hybrid's gaps of these glasses can miss those of real films by about 2 eV either way. Silica's is 9.9 eV against a measured 8.9 (Afanas'ev and Stesmans, 2000), and MgO's barriers on GaN are 2.3 eV for holes and 0.1 for electrons, against a measured 1.2 and 2.8 (Supardan and colleagues, 2019)."], "quench_ps": 13.8, "partly_crystallised": false, "strongest_bragg_peak_of_the_cations": 0.287, "barriers_ev": {"electrons": 1.889, "holes": 0.925}, "r2scan_gap_at_one_k_point_ev": 2.16, "largest_force_left_ev_angstrom": 0.084, "structure_from_learned_potential": {"lattice_angstrom": [[9.567, 5.524, 0.0], [-9.567, 5.524, 0.0], [0.0, 0.0, 44.509]], "sites_fractional": [["Ga", 0.9985, 0.5047, 0.6284], ["Ga", 0.1668, 0.8406, 0.6292], ["Ga", 0.9969, 0.0084, 0.6335], ["Ga", 0.1668, 0.3415, 0.6288], ["Ga", 0.3329, 0.6725, 0.6288], ["Ga", 0.3292, 0.1724, 0.6298], ["Ga", 0.4993, 0.5066, 0.6295], ["Ga", 0.6635, 0.8383, 0.6311], ["Ga", 0.495, 0.0061, 0.6315], ["Ga", 0.6641, 0.3392, 0.6312], ["Ga", 0.832, 0.6737, 0.632], ["Ga", 0.8297, 0.1703, 0.6319], ["N", 0.1657, 0.6719, 0.6152], ["N", 0.3315, 0.0075, 0.6154], ["N", 0.1624, 0.1706, 0.6162], ["N", 0.335, 0.5068, 0.6148], ["N", 0.5003, 0.841, 0.6161], ["N", 0.4978, 0.3381, 0.6161], ["N", 0.6672, 0.6739, 0.6165], ["N", 0.8299, 0.0041, 0.6171], ["N", 0.664, 0.1719, 0.617], ["N", 0.8297, 0.5065, 0.6162], ["N", 0.9968, 0.841, 0.6172], ["N", 0.9957, 0.3354, 0.6159], ["Ga", 0.1668, 0.6674, 0.5716], ["Ga", 0.3336, 0.0011, 0.5719], ["Ga", 0.1655, 0.1662, 0.5723], ["Ga", 0.3339, 0.5008, 0.5714], ["Ga", 0.5007, 0.8348, 0.5722], ["Ga", 0.5, 0.3335, 0.5721], ["Ga", 0.6672, 0.6679, 0.5723], ["Ga", 0.8333, 0.0006, 0.5728], ["Ga", 0.6665, 0.1671, 0.5728], ["Ga", 0.8322, 0.5008, 0.5722], ["Ga", 0.999, 0.8345, 0.5728], ["Ga", 0.999, 0.3329, 0.572], ["N", 0.0, 0.5, 0.5576], ["N", 0.1667, 0.8333, 0.5576], ["N", 0.0, 0.0, 0.5576], ["N", 0.1667, 0.3333, 0.5576], ["N", 0.3333, 0.6667, 0.5576], ["N", 0.3333, 0.1667, 0.5576], ["N", 0.5, 0.5, 0.5576], ["N", 0.6667, 0.8333, 0.5576], ["N", 0.5, 0.0, 0.5576], ["N", 0.6667, 0.3333, 0.5576], ["N", 0.8333, 0.6667, 0.5576], ["N", 0.8333, 0.1667, 0.5576], ["Ga", 0.0, 0.5, 0.5137], ["Ga", 0.1667, 0.8333, 0.5137], ["Ga", 0.0, 0.0, 0.5137], ["Ga", 0.1667, 0.3333, 0.5137], ["Ga", 0.3333, 0.6667, 0.5137], ["Ga", 0.3333, 0.1667, 0.5137], ["Ga", 0.5, 0.5, 0.5137], ["Ga", 0.6667, 0.8333, 0.5137], ["Ga", 0.5, 0.0, 0.5137], ["Ga", 0.6667, 0.3333, 0.5137], ["Ga", 0.8333, 0.6667, 0.5137], ["Ga", 0.8333, 0.1667, 0.5137], ["N", 0.1667, 0.6667, 0.4993], ["N", 0.3333, 1.0, 0.4993], ["N", 0.1667, 0.1667, 0.4993], ["N", 0.3333, 0.5, 0.4993], ["N", 0.5, 0.8333, 0.4993], ["N", 0.5, 0.3333, 0.4993], ["N", 0.6667, 0.6667, 0.4993], ["N", 0.8333, 1.0, 0.4993], ["N", 0.6667, 0.1667, 0.4993], ["N", 0.8333, 0.5, 0.4993], ["N", 0.0, 0.8333, 0.4993], ["N", 1.0, 0.3333, 0.4993], ["Ga", 0.1667, 0.6667, 0.4553], ["Ga", 0.3333, 1.0, 0.4553], ["Ga", 0.1667, 0.1667, 0.4553], ["Ga", 0.3333, 0.5, 0.4553], ["Ga", 0.5, 0.8333, 0.4553], ["Ga", 0.5, 0.3333, 0.4553], ["Ga", 0.6667, 0.6667, 0.4553], ["Ga", 0.8333, 1.0, 0.4553], ["Ga", 0.6667, 0.1667, 0.4553], ["Ga", 0.8333, 0.5, 0.4553], ["Ga", 0.0, 0.8333, 0.4553], ["Ga", 1.0, 0.3333, 0.4553], ["N", 0.0, 0.5, 0.4409], ["N", 0.1667, 0.8333, 0.4409], ["N", 0.0, 0.0, 0.4409], ["N", 0.1667, 0.3333, 0.4409], ["N", 0.3333, 0.6667, 0.4409], ["N", 0.3333, 0.1667, 0.4409], ["N", 0.5, 0.5, 0.4409], ["N", 0.6667, 0.8333, 0.4409], ["N", 0.5, 0.0, 0.4409], ["N", 0.6667, 0.3333, 0.4409], ["N", 0.8333, 0.6667, 0.4409], ["N", 0.8333, 0.1667, 0.4409], ["Ga", 0.0, 0.5, 0.397], ["Ga", 0.1667, 0.8333, 0.397], ["Ga", 0.0, 0.0, 0.397], ["Ga", 0.1667, 0.3333, 0.397], ["Ga", 0.3333, 0.6667, 0.397], ["Ga", 0.3333, 0.1667, 0.397], ["Ga", 0.5, 0.5, 0.397], ["Ga", 0.6667, 0.8333, 0.397], ["Ga", 0.5, 0.0, 0.397], ["Ga", 0.6667, 0.3333, 0.397], ["Ga", 0.8333, 0.6667, 0.397], ["Ga", 0.8333, 0.1667, 0.397], ["N", 0.1667, 0.6667, 0.3826], ["N", 0.3333, 1.0, 0.3826], ["N", 0.1667, 0.1667, 0.3826], ["N", 0.3333, 0.5, 0.3826], ["N", 0.5, 0.8333, 0.3826], ["N", 0.5, 0.3333, 0.3826], ["N", 0.6667, 0.6667, 0.3826], ["N", 0.8333, 1.0, 0.3826], ["N", 0.6667, 0.1667, 0.3826], ["N", 0.8333, 0.5, 0.3826], ["N", 0.0, 0.8333, 0.3826], ["N", 1.0, 0.3333, 0.3826], ["H", 0.3333, 1.0, 0.3597], ["H", 0.1667, 0.1667, 0.3597], ["H", 0.3333, 0.5, 0.3597], ["H", 0.5, 0.8333, 0.3597], ["H", 0.6667, 0.6667, 0.3597], ["H", 0.6667, 0.1667, 0.3597], ["H", 0.8333, 0.5, 0.3597], ["H", 0.0, 0.8333, 0.3597], ["H", 1.0, 0.3333, 0.3597], ["Ga", 0.0024, 0.4988, 0.9965], ["Ga", 0.1702, 0.8358, 0.9995], ["Ga", 0.9996, 0.997, 0.0002], ["Ga", 0.1697, 0.3337, 0.0079], ["Ga", 0.3354, 0.6681, 0.999], ["Ga", 0.3409, 0.1713, 0.9996], ["Ga", 0.5073, 0.4992, 0.0011], ["Ga", 0.6641, 0.8271, 0.0018], ["Ga", 0.5084, 0.0014, 0.0018], ["Ga", 0.6686, 0.3352, 0.9979], ["Ga", 0.8392, 0.6677, 0.9984], ["Ga", 0.8344, 0.1653, 0.001], ["N", 0.1669, 0.665, 0.0127], ["N", 0.3367, 0.002, 0.0142], ["N", 0.169, 0.1653, 0.0138], ["N", 0.3377, 0.5016, 0.0143], ["N", 0.499, 0.8298, 0.0155], ["N", 0.5041, 0.3335, 0.0153], ["N", 0.6727, 0.6649, 0.015], ["N", 0.8327, 0.9973, 0.0148], ["N", 0.6732, 0.173, 0.0148], ["N", 0.8384, 0.4995, 0.013], ["N", 0.0041, 0.8339, 0.0146], ["N", 0.0028, 0.3352, 0.0144], ["Ga", 0.1662, 0.6662, 0.0573], ["Ga", 0.3334, 0.9999, 0.0581], ["Ga", 0.1671, 0.1643, 0.059], ["Ga", 0.336, 0.5026, 0.0591], ["Ga", 0.4999, 0.833, 0.0588], ["Ga", 0.5011, 0.333, 0.0585], ["Ga", 0.6685, 0.6665, 0.0585], ["Ga", 0.8332, 0.9995, 0.0585], ["Ga", 0.6674, 0.1685, 0.0584], ["Ga", 0.8339, 0.4999, 0.0571], ["Ga", 0.0002, 0.8325, 0.0582], ["Ga", 0.9985, 0.3343, 0.059], ["N", 0.0, 0.5, 0.0727], ["N", 0.1667, 0.8333, 0.0727], ["N", 0.0, 0.0, 0.0727], ["N", 0.1667, 0.3333, 0.0727], ["N", 0.3333, 0.6667, 0.0727], ["N", 0.3333, 0.1667, 0.0727], ["N", 0.5, 0.5, 0.0727], ["N", 0.6667, 0.8333, 0.0727], ["N", 0.5, 0.0, 0.0727], ["N", 0.6667, 0.3333, 0.0727], ["N", 0.8333, 0.6667, 0.0727], ["N", 0.8333, 0.1667, 0.0727], ["Ga", 0.0, 0.5, 0.1167], ["Ga", 0.1667, 0.8333, 0.1167], ["Ga", 0.0, 0.0, 0.1167], ["Ga", 0.1667, 0.3333, 0.1167], ["Ga", 0.3333, 0.6667, 0.1167], ["Ga", 0.3333, 0.1667, 0.1167], ["Ga", 0.5, 0.5, 0.1167], ["Ga", 0.6667, 0.8333, 0.1167], ["Ga", 0.5, 0.0, 0.1167], ["Ga", 0.6667, 0.3333, 0.1167], ["Ga", 0.8333, 0.6667, 0.1167], ["Ga", 0.8333, 0.1667, 0.1167], ["N", 0.1667, 0.6667, 0.1311], ["N", 0.3333, 1.0, 0.1311], ["N", 0.1667, 0.1667, 0.1311], ["N", 0.3333, 0.5, 0.1311], ["N", 0.5, 0.8333, 0.1311], ["N", 0.5, 0.3333, 0.1311], ["N", 0.6667, 0.6667, 0.1311], ["N", 0.8333, 1.0, 0.1311], ["N", 0.6667, 0.1667, 0.1311], ["N", 0.8333, 0.5, 0.1311], ["N", 0.0, 0.8333, 0.1311], ["N", 1.0, 0.3333, 0.1311], ["Ga", 0.1667, 0.6667, 0.1751], ["Ga", 0.3333, 1.0, 0.1751], ["Ga", 0.1667, 0.1667, 0.1751], ["Ga", 0.3333, 0.5, 0.1751], ["Ga", 0.5, 0.8333, 0.1751], ["Ga", 0.5, 0.3333, 0.1751], ["Ga", 0.6667, 0.6667, 0.1751], ["Ga", 0.8333, 1.0, 0.1751], ["Ga", 0.6667, 0.1667, 0.1751], ["Ga", 0.8333, 0.5, 0.1751], ["Ga", 0.0, 0.8333, 0.1751], ["Ga", 1.0, 0.3333, 0.1751], ["N", 0.0, 0.5, 0.1894], ["N", 0.1667, 0.8333, 0.1894], ["N", 0.0, 0.0, 0.1894], ["N", 0.1667, 0.3333, 0.1894], ["N", 0.3333, 0.6667, 0.1894], ["N", 0.3333, 0.1667, 0.1894], ["N", 0.5, 0.5, 0.1894], ["N", 0.6667, 0.8333, 0.1894], ["N", 0.5, 0.0, 0.1894], ["N", 0.6667, 0.3333, 0.1894], ["N", 0.8333, 0.6667, 0.1894], ["N", 0.8333, 0.1667, 0.1894], ["Ga", 0.0, 0.5, 0.2334], ["Ga", 0.1667, 0.8333, 0.2334], ["Ga", 0.0, 0.0, 0.2334], ["Ga", 0.1667, 0.3333, 0.2334], ["Ga", 0.3333, 0.6667, 0.2334], ["Ga", 0.3333, 0.1667, 0.2334], ["Ga", 0.5, 0.5, 0.2334], ["Ga", 0.6667, 0.8333, 0.2334], ["Ga", 0.5, 0.0, 0.2334], ["Ga", 0.6667, 0.3333, 0.2334], ["Ga", 0.8333, 0.6667, 0.2334], ["Ga", 0.8333, 0.1667, 0.2334], ["N", 0.1667, 0.6667, 0.2478], ["N", 0.3333, 1.0, 0.2478], ["N", 0.1667, 0.1667, 0.2478], ["N", 0.3333, 0.5, 0.2478], ["N", 0.5, 0.8333, 0.2478], ["N", 0.5, 0.3333, 0.2478], ["N", 0.6667, 0.6667, 0.2478], ["N", 0.8333, 1.0, 0.2478], ["N", 0.6667, 0.1667, 0.2478], ["N", 0.8333, 0.5, 0.2478], ["N", 0.0, 0.8333, 0.2478], ["N", 1.0, 0.3333, 0.2478], ["H", 0.3333, 1.0, 0.2707], ["H", 0.1667, 0.1667, 0.2707], ["H", 0.3333, 0.5, 0.2707], ["H", 0.5, 0.8333, 0.2707], ["H", 0.6667, 0.6667, 0.2707], ["H", 0.6667, 0.1667, 0.2707], ["H", 0.8333, 0.5, 0.2707], ["H", 0.0, 0.8333, 0.2707], ["H", 1.0, 0.3333, 0.2707], ["O", 0.8613, 0.8615, 0.9077], ["Sc", 0.7527, 0.4436, 0.7575], ["Sc", 0.1345, 0.2051, 0.7008], ["O", 0.2146, 0.2469, 0.857], ["O", 0.2084, 0.436, 0.774], ["Sc", 0.2587, 0.8993, 0.811], ["O", 0.1721, 0.6456, 0.7176], ["O", 0.6307, 0.001, 0.7842], ["O", 0.9139, 0.0193, 0.8494], ["O", 0.4151, 0.4616, 0.906], ["Sc", 0.4756, 0.8472, 0.6969], ["O", 0.8085, 0.9053, 0.7905], ["Sc", 0.0884, 0.6786, 0.8638], ["O", 0.9546, 0.2232, 0.7985], ["O", 0.5307, 0.0162, 0.9618], ["O", 0.5987, 0.4977, 0.7294], ["O", 0.343, 0.8846, 0.908], ["O", 0.3437, 0.6738, 0.67], ["Sc", 0.7203, 0.3699, 0.8649], ["O", 0.3204, 0.772, 0.7864], ["O", 0.4888, 0.1885, 0.7213], ["O", 0.1515, 0.4135, 0.8349], ["O", 0.3205, 0.3798, 0.7177], ["O", 0.3436, 0.0892, 0.8365], ["O", 0.1023, 0.0693, 0.7935], ["Sc", 0.9626, 0.3909, 0.8235], ["O", 0.3903, 0.3632, 0.794], ["Sc", 0.8347, 0.3451, 0.6945], ["O", 0.3328, 0.6567, 0.9572], ["Sc", 0.2943, 0.0075, 0.6994], ["Hf", 0.2737, 0.4451, 0.8741], ["Sc", 0.4118, 0.4826, 0.7561], ["Hf", 0.6476, 0.8419, 0.7632], ["O", 0.3851, 0.0427, 0.7806], ["O", 0.3262, 0.1843, 0.6723], ["O", 0.4076, 0.617, 0.8466], ["O", 0.9305, 0.4547, 0.7809], ["O", 0.9866, 0.9825, 0.9591], ["Hf", 0.9419, 0.2887, 0.9242], ["O", 0.1877, 0.3678, 0.6692], ["O", 0.2364, 0.6093, 0.8912], ["O", 0.0059, 0.4809, 0.9539], ["Sc", 0.6118, 0.5676, 0.8172], ["O", 0.8947, 0.521, 0.8473], ["Hf", 0.2524, 0.5216, 0.7009], ["Sc", 0.2134, 0.7806, 0.7508], ["O", 0.9864, 0.5084, 0.6695], ["O", 0.0278, 0.6836, 0.9084], ["O", 0.7757, 0.2392, 0.8401], ["O", 0.2994, 0.8476, 0.8534], ["Sc", 0.041, 0.9717, 0.7508], ["O", 0.7465, 0.7278, 0.8428], ["O", 0.987, 0.0416, 0.6746], ["Sc", 0.4308, 0.7878, 0.8717], ["Sc", 0.2894, 0.5998, 0.8071], ["Sc", 0.3877, 0.026, 0.9419], ["O", 0.05, 0.8132, 0.8394], ["O", 0.6591, 0.8341, 0.6748], ["Sc", 0.055, 0.1199, 0.884], ["O", 0.5867, 0.3902, 0.8366], ["O", 0.7808, 0.2517, 0.7377], ["O", 0.8343, 0.6861, 0.6754], ["Hf", 0.5507, 0.0894, 0.7526], ["O", 0.8654, 0.5179, 0.7202], ["O", 0.4647, 0.6626, 0.7233], ["O", 0.6355, 0.9651, 0.7272], ["O", 0.6772, 0.4657, 0.9026], ["O", 0.1215, 0.6167, 0.8224], ["O", 0.4566, 0.1726, 0.9038], ["O", 0.5704, 0.776, 0.9008], ["O", 0.5087, 0.5, 0.96], ["Sc", 0.8385, 0.5118, 0.9305], ["O", 0.4607, 0.9875, 0.6719], ["Hf", 0.013, 0.677, 0.6956], ["O", 0.8742, 0.6777, 0.9578], ["O", 0.6496, 0.8071, 0.9608], ["Hf", 0.507, 0.3585, 0.9284], ["Hf", 0.3124, 0.0204, 0.8776], ["O", 0.6232, 0.9247, 0.8511], ["Sc", 0.8126, 0.967, 0.9402], ["O", 0.0799, 0.8132, 0.7822], ["Hf", 0.9684, 0.3012, 0.7555], ["Sc", 0.9541, 0.9104, 0.8183], ["Sc", 0.1728, 0.2682, 0.8083], ["Hf", 0.4917, 0.3373, 0.6967], ["O", 0.6163, 0.2704, 0.7776], ["O", 0.659, 0.3434, 0.6735], ["O", 0.7776, 0.8259, 0.73], ["Sc", 0.4616, 0.2336, 0.8057], ["O", 0.8646, 0.0973, 0.9042], ["O", 0.8454, 0.3636, 0.9021], ["O", 0.9671, 0.1182, 0.7351], ["O", 0.1895, 0.8517, 0.9575], ["O", 0.0835, 0.8315, 0.726], ["Sc", 0.8157, 0.0151, 0.7004], ["Hf", 0.7401, 0.8544, 0.8724], ["Sc", 0.7591, 0.0669, 0.8202], ["O", 0.6699, 0.3674, 0.9571], ["O", 0.1597, 0.8447, 0.6703], ["Sc", 0.9554, 0.6381, 0.8055], ["O", 0.1962, 0.093, 0.7252], ["O", 0.1478, 0.0061, 0.8987], ["Sc", 0.0118, 0.8455, 0.9309], ["O", 0.5257, 0.5154, 0.6712], ["O", 0.3682, 0.1913, 0.9586], ["O", 0.5212, 0.6542, 0.785], ["O", 0.1147, 0.3176, 0.9042], ["O", 0.8159, 0.1689, 0.674], ["Hf", 0.6661, 0.6712, 0.6996], ["O", 0.3805, 0.9188, 0.7278], ["Sc", 0.491, 0.6466, 0.936], ["O", 0.057, 0.3725, 0.7161], ["O", 0.8622, 0.1628, 0.9605], ["O", 0.7634, 0.584, 0.7891], ["Sc", 0.2005, 0.6915, 0.9297]]}, "structure_after_r2scan": {"lattice_angstrom": [[9.567, 5.524, 0.0], [-9.567, 5.524, 0.0], [0.0, 0.0, 44.509]], "sites_fractional": [["Ga", 0.9971, 0.4994, 0.6284], ["Ga", 0.1655, 0.8356, 0.6289], ["Ga", 0.9963, 0.0049, 0.6335], ["Ga", 0.167, 0.3374, 0.629], ["Ga", 0.3319, 0.6681, 0.6287], ["Ga", 0.3282, 0.1672, 0.6297], ["Ga", 0.4983, 0.5019, 0.6296], ["Ga", 0.6628, 0.8336, 0.6312], ["Ga", 0.4943, 0.0016, 0.6312], ["Ga", 0.6625, 0.3354, 0.6308], ["Ga", 0.8316, 0.6696, 0.632], ["Ga", 0.829, 0.1657, 0.6318], ["N", 0.1644, 0.6671, 0.6152], ["N", 0.3303, 0.0029, 0.6152], ["N", 0.1619, 0.1668, 0.6162], ["N", 0.3345, 0.503, 0.6148], ["N", 0.4996, 0.8366, 0.616], ["N", 0.4963, 0.3339, 0.6159], ["N", 0.6664, 0.6695, 0.6166], ["N", 0.8292, 1.0, 0.6171], ["N", 0.6635, 0.1683, 0.6168], ["N", 0.8292, 0.5029, 0.6161], ["N", 0.9961, 0.8375, 0.6172], ["N", 0.9958, 0.3312, 0.6159], ["Ga", 0.1666, 0.6669, 0.5717], ["Ga", 0.3335, 0.0006, 0.5719], ["Ga", 0.1655, 0.1659, 0.5724], ["Ga", 0.3338, 0.5004, 0.5715], ["Ga", 0.5007, 0.8343, 0.5723], ["Ga", 0.4996, 0.3332, 0.5721], ["Ga", 0.6672, 0.6675, 0.5725], ["Ga", 0.8331, 0.0001, 0.5729], ["Ga", 0.6663, 0.1668, 0.5728], ["Ga", 0.8322, 0.5007, 0.5723], ["Ga", 0.9988, 0.8343, 0.5729], ["Ga", 0.999, 0.3324, 0.5721], ["N", 0.0, 0.5, 0.5576], ["N", 0.1667, 0.8333, 0.5576], ["N", 0.0, 0.0, 0.5576], ["N", 0.1667, 0.3333, 0.5576], ["N", 0.3333, 0.6667, 0.5576], ["N", 0.3333, 0.1667, 0.5576], ["N", 0.5, 0.5, 0.5576], ["N", 0.6667, 0.8333, 0.5576], ["N", 0.5, 0.0, 0.5576], ["N", 0.6667, 0.3333, 0.5576], ["N", 0.8333, 0.6667, 0.5576], ["N", 0.8333, 0.1667, 0.5576], ["Ga", 0.0, 0.5, 0.5137], ["Ga", 0.1667, 0.8333, 0.5137], ["Ga", 0.0, 0.0, 0.5137], ["Ga", 0.1667, 0.3333, 0.5137], ["Ga", 0.3333, 0.6667, 0.5137], ["Ga", 0.3333, 0.1667, 0.5137], ["Ga", 0.5, 0.5, 0.5137], ["Ga", 0.6667, 0.8333, 0.5137], ["Ga", 0.5, 0.0, 0.5137], ["Ga", 0.6667, 0.3333, 0.5137], ["Ga", 0.8333, 0.6667, 0.5137], ["Ga", 0.8333, 0.1667, 0.5137], ["N", 0.1667, 0.6667, 0.4993], ["N", 0.3333, 1.0, 0.4993], ["N", 0.1667, 0.1667, 0.4993], ["N", 0.3333, 0.5, 0.4993], ["N", 0.5, 0.8333, 0.4993], ["N", 0.5, 0.3333, 0.4993], ["N", 0.6667, 0.6667, 0.4993], ["N", 0.8333, 1.0, 0.4993], ["N", 0.6667, 0.1667, 0.4993], ["N", 0.8333, 0.5, 0.4993], ["N", 0.0, 0.8333, 0.4993], ["N", 1.0, 0.3333, 0.4993], ["Ga", 0.1667, 0.6667, 0.4553], ["Ga", 0.3333, 1.0, 0.4553], ["Ga", 0.1667, 0.1667, 0.4553], ["Ga", 0.3333, 0.5, 0.4553], ["Ga", 0.5, 0.8333, 0.4553], ["Ga", 0.5, 0.3333, 0.4553], ["Ga", 0.6667, 0.6667, 0.4553], ["Ga", 0.8333, 1.0, 0.4553], ["Ga", 0.6667, 0.1667, 0.4553], ["Ga", 0.8333, 0.5, 0.4553], ["Ga", 0.0, 0.8333, 0.4553], ["Ga", 1.0, 0.3333, 0.4553], ["N", 0.0, 0.5, 0.4409], ["N", 0.1667, 0.8333, 0.4409], ["N", 0.0, 0.0, 0.4409], ["N", 0.1667, 0.3333, 0.4409], ["N", 0.3333, 0.6667, 0.4409], ["N", 0.3333, 0.1667, 0.4409], ["N", 0.5, 0.5, 0.4409], ["N", 0.6667, 0.8333, 0.4409], ["N", 0.5, 0.0, 0.4409], ["N", 0.6667, 0.3333, 0.4409], ["N", 0.8333, 0.6667, 0.4409], ["N", 0.8333, 0.1667, 0.4409], ["Ga", 0.0, 0.5, 0.397], ["Ga", 0.1667, 0.8333, 0.397], ["Ga", 0.0, 0.0, 0.397], ["Ga", 0.1667, 0.3333, 0.397], ["Ga", 0.3333, 0.6667, 0.397], ["Ga", 0.3333, 0.1667, 0.397], ["Ga", 0.5, 0.5, 0.397], ["Ga", 0.6667, 0.8333, 0.397], ["Ga", 0.5, 0.0, 0.397], ["Ga", 0.6667, 0.3333, 0.397], ["Ga", 0.8333, 0.6667, 0.397], ["Ga", 0.8333, 0.1667, 0.397], ["N", 0.1667, 0.6667, 0.3826], ["N", 0.3333, 1.0, 0.3826], ["N", 0.1667, 0.1667, 0.3826], ["N", 0.3333, 0.5, 0.3826], ["N", 0.5, 0.8333, 0.3826], ["N", 0.5, 0.3333, 0.3826], ["N", 0.6667, 0.6667, 0.3826], ["N", 0.8333, 1.0, 0.3826], ["N", 0.6667, 0.1667, 0.3826], ["N", 0.8333, 0.5, 0.3826], ["N", 0.0, 0.8333, 0.3826], ["N", 1.0, 0.3333, 0.3826], ["H", 0.3333, 1.0, 0.3597], ["H", 0.1667, 0.1667, 0.3597], ["H", 0.3333, 0.5, 0.3597], ["H", 0.5, 0.8333, 0.3597], ["H", 0.6667, 0.6667, 0.3597], ["H", 0.6667, 0.1667, 0.3597], ["H", 0.8333, 0.5, 0.3597], ["H", 0.0, 0.8333, 0.3597], ["H", 1.0, 0.3333, 0.3597], ["Ga", 0.0012, 0.4962, 0.9965], ["Ga", 0.1698, 0.8339, 0.9993], ["Ga", 0.9986, 0.9951, 0.9996], ["Ga", 0.1698, 0.3328, 0.0073], ["Ga", 0.3348, 0.6664, 0.9988], ["Ga", 0.3407, 0.1693, 0.9992], ["Ga", 0.5069, 0.497, 0.0009], ["Ga", 0.663, 0.8244, 0.0015], ["Ga", 0.5081, 0.9994, 0.0012], ["Ga", 0.6682, 0.3337, 0.9979], ["Ga", 0.839, 0.6657, 0.9982], ["Ga", 0.8338, 0.1629, 0.001], ["N", 0.1663, 0.6633, 0.0127], ["N", 0.3368, 0.0002, 0.0141], ["N", 0.1687, 0.164, 0.0135], ["N", 0.3379, 0.5005, 0.0143], ["N", 0.4987, 0.8281, 0.0154], ["N", 0.5036, 0.3315, 0.0153], ["N", 0.6724, 0.6628, 0.0149], ["N", 0.8321, 0.9949, 0.0148], ["N", 0.6724, 0.1708, 0.0146], ["N", 0.838, 0.4979, 0.0131], ["N", 0.0039, 0.8326, 0.0144], ["N", 0.0024, 0.3331, 0.0143], ["Ga", 0.166, 0.6661, 0.0572], ["Ga", 0.3335, 0.9997, 0.0578], ["Ga", 0.167, 0.1642, 0.0587], ["Ga", 0.336, 0.5024, 0.0589], ["Ga", 0.4997, 0.8328, 0.0586], ["Ga", 0.5011, 0.3329, 0.0584], ["Ga", 0.6685, 0.6663, 0.0583], ["Ga", 0.8329, 0.999, 0.0583], ["Ga", 0.6671, 0.1682, 0.0581], ["Ga", 0.8337, 0.4997, 0.0571], ["Ga", 0.0001, 0.8324, 0.0579], ["Ga", 0.9985, 0.3342, 0.0588], ["N", 0.0, 0.5, 0.0727], ["N", 0.1667, 0.8333, 0.0727], ["N", 0.0, 0.0, 0.0727], ["N", 0.1667, 0.3333, 0.0727], ["N", 0.3333, 0.6667, 0.0727], ["N", 0.3333, 0.1667, 0.0727], ["N", 0.5, 0.5, 0.0727], ["N", 0.6667, 0.8333, 0.0727], ["N", 0.5, 0.0, 0.0727], ["N", 0.6667, 0.3333, 0.0727], ["N", 0.8333, 0.6667, 0.0727], ["N", 0.8333, 0.1667, 0.0727], ["Ga", 0.0, 0.5, 0.1167], ["Ga", 0.1667, 0.8333, 0.1167], ["Ga", 0.0, 0.0, 0.1167], ["Ga", 0.1667, 0.3333, 0.1167], ["Ga", 0.3333, 0.6667, 0.1167], ["Ga", 0.3333, 0.1667, 0.1167], ["Ga", 0.5, 0.5, 0.1167], ["Ga", 0.6667, 0.8333, 0.1167], ["Ga", 0.5, 0.0, 0.1167], ["Ga", 0.6667, 0.3333, 0.1167], ["Ga", 0.8333, 0.6667, 0.1167], ["Ga", 0.8333, 0.1667, 0.1167], ["N", 0.1667, 0.6667, 0.1311], ["N", 0.3333, 1.0, 0.1311], ["N", 0.1667, 0.1667, 0.1311], ["N", 0.3333, 0.5, 0.1311], ["N", 0.5, 0.8333, 0.1311], ["N", 0.5, 0.3333, 0.1311], ["N", 0.6667, 0.6667, 0.1311], ["N", 0.8333, 1.0, 0.1311], ["N", 0.6667, 0.1667, 0.1311], ["N", 0.8333, 0.5, 0.1311], ["N", 0.0, 0.8333, 0.1311], ["N", 1.0, 0.3333, 0.1311], ["Ga", 0.1667, 0.6667, 0.1751], ["Ga", 0.3333, 1.0, 0.1751], ["Ga", 0.1667, 0.1667, 0.1751], ["Ga", 0.3333, 0.5, 0.1751], ["Ga", 0.5, 0.8333, 0.1751], ["Ga", 0.5, 0.3333, 0.1751], ["Ga", 0.6667, 0.6667, 0.1751], ["Ga", 0.8333, 1.0, 0.1751], ["Ga", 0.6667, 0.1667, 0.1751], ["Ga", 0.8333, 0.5, 0.1751], ["Ga", 0.0, 0.8333, 0.1751], ["Ga", 1.0, 0.3333, 0.1751], ["N", 0.0, 0.5, 0.1894], ["N", 0.1667, 0.8333, 0.1894], ["N", 0.0, 0.0, 0.1894], ["N", 0.1667, 0.3333, 0.1894], ["N", 0.3333, 0.6667, 0.1894], ["N", 0.3333, 0.1667, 0.1894], ["N", 0.5, 0.5, 0.1894], ["N", 0.6667, 0.8333, 0.1894], ["N", 0.5, 0.0, 0.1894], ["N", 0.6667, 0.3333, 0.1894], ["N", 0.8333, 0.6667, 0.1894], ["N", 0.8333, 0.1667, 0.1894], ["Ga", 0.0, 0.5, 0.2334], ["Ga", 0.1667, 0.8333, 0.2334], ["Ga", 0.0, 0.0, 0.2334], ["Ga", 0.1667, 0.3333, 0.2334], ["Ga", 0.3333, 0.6667, 0.2334], ["Ga", 0.3333, 0.1667, 0.2334], ["Ga", 0.5, 0.5, 0.2334], ["Ga", 0.6667, 0.8333, 0.2334], ["Ga", 0.5, 0.0, 0.2334], ["Ga", 0.6667, 0.3333, 0.2334], ["Ga", 0.8333, 0.6667, 0.2334], ["Ga", 0.8333, 0.1667, 0.2334], ["N", 0.1667, 0.6667, 0.2478], ["N", 0.3333, 1.0, 0.2478], ["N", 0.1667, 0.1667, 0.2478], ["N", 0.3333, 0.5, 0.2478], ["N", 0.5, 0.8333, 0.2478], ["N", 0.5, 0.3333, 0.2478], ["N", 0.6667, 0.6667, 0.2478], ["N", 0.8333, 1.0, 0.2478], ["N", 0.6667, 0.1667, 0.2478], ["N", 0.8333, 0.5, 0.2478], ["N", 0.0, 0.8333, 0.2478], ["N", 1.0, 0.3333, 0.2478], ["H", 0.3333, 1.0, 0.2707], ["H", 0.1667, 0.1667, 0.2707], ["H", 0.3333, 0.5, 0.2707], ["H", 0.5, 0.8333, 0.2707], ["H", 0.6667, 0.6667, 0.2707], ["H", 0.6667, 0.1667, 0.2707], ["H", 0.8333, 0.5, 0.2707], ["H", 0.0, 0.8333, 0.2707], ["H", 1.0, 0.3333, 0.2707], ["O", 0.8588, 0.858, 0.9072], ["Sc", 0.7492, 0.4299, 0.7575], ["Sc", 0.1288, 0.1985, 0.7021], ["O", 0.2063, 0.231, 0.8578], ["O", 0.2077, 0.4209, 0.775], ["Sc", 0.2534, 0.8845, 0.8107], ["O", 0.1691, 0.6322, 0.7171], ["O", 0.6282, 0.9876, 0.7839], ["O", 0.9043, 0.0045, 0.8496], ["O", 0.4105, 0.4507, 0.906], ["Sc", 0.4741, 0.8383, 0.6964], ["O", 0.804, 0.8895, 0.7903], ["Sc", 0.0805, 0.6631, 0.8637], ["O", 0.9506, 0.2087, 0.7984], ["O", 0.5269, 0.0052, 0.9612], ["O", 0.5982, 0.4866, 0.7293], ["O", 0.3389, 0.8737, 0.9077], ["O", 0.3422, 0.6648, 0.6697], ["Sc", 0.7172, 0.356, 0.865], ["O", 0.3172, 0.7557, 0.7861], ["O", 0.4894, 0.1782, 0.7209], ["O", 0.1454, 0.3978, 0.8353], ["O", 0.3238, 0.3673, 0.7176], ["O", 0.3357, 0.0731, 0.8361], ["O", 0.0975, 0.0535, 0.7942], ["Sc", 0.958, 0.3767, 0.8234], ["O", 0.3882, 0.347, 0.7944], ["Sc", 0.8216, 0.3323, 0.694], ["O", 0.328, 0.649, 0.9572], ["Sc", 0.2878, 0.9944, 0.6994], ["Hf", 0.2657, 0.4307, 0.8747], ["Sc", 0.409, 0.4662, 0.7571], ["Hf", 0.6437, 0.8285, 0.7633], ["O", 0.3811, 0.0267, 0.7801], ["O", 0.325, 0.1723, 0.6719], ["O", 0.4004, 0.6024, 0.847], ["O", 0.9278, 0.4406, 0.7804], ["O", 0.9812, 0.9756, 0.9587], ["Hf", 0.938, 0.2807, 0.9244], ["O", 0.1901, 0.3606, 0.6693], ["O", 0.2275, 0.5967, 0.8911], ["O", 0.0027, 0.4745, 0.9541], ["Sc", 0.6073, 0.5507, 0.8172], ["O", 0.89, 0.5061, 0.8467], ["Hf", 0.2574, 0.5133, 0.7011], ["Sc", 0.2127, 0.7673, 0.7505], ["O", 0.9801, 0.4951, 0.6694], ["O", 0.0226, 0.6746, 0.9084], ["O", 0.7699, 0.2249, 0.8399], ["O", 0.2917, 0.833, 0.8532], ["Sc", 0.0409, 0.9592, 0.7512], ["O", 0.7395, 0.7127, 0.843], ["O", 0.9856, 0.0358, 0.6745], ["Sc", 0.4235, 0.7742, 0.8715], ["Sc", 0.2846, 0.5845, 0.8075], ["Sc", 0.3841, 0.0169, 0.9414], ["O", 0.0421, 0.7956, 0.8384], ["O", 0.6576, 0.8256, 0.6744], ["Sc", 0.0453, 0.1052, 0.8849], ["O", 0.5834, 0.3733, 0.8364], ["O", 0.7798, 0.2396, 0.7367], ["O", 0.8319, 0.6764, 0.6752], ["Hf", 0.5472, 0.0755, 0.7523], ["O", 0.8617, 0.5069, 0.72], ["O", 0.4631, 0.6512, 0.7227], ["O", 0.6326, 0.9539, 0.727], ["O", 0.6731, 0.455, 0.9024], ["O", 0.1166, 0.6016, 0.8222], ["O", 0.4509, 0.1627, 0.9033], ["O", 0.563, 0.7627, 0.9008], ["O", 0.5048, 0.4911, 0.96], ["Sc", 0.8348, 0.5033, 0.9304], ["O", 0.4595, 0.978, 0.6714], ["Hf", 0.011, 0.6647, 0.6957], ["O", 0.8707, 0.6704, 0.9576], ["O", 0.6454, 0.7988, 0.9607], ["Hf", 0.5028, 0.349, 0.9281], ["Hf", 0.3071, 0.0082, 0.8775], ["O", 0.6153, 0.9079, 0.8505], ["Sc", 0.8058, 0.9603, 0.94], ["O", 0.0791, 0.7978, 0.7812], ["Hf", 0.9648, 0.2866, 0.7556], ["Sc", 0.9466, 0.896, 0.8189], ["Sc", 0.1685, 0.2524, 0.8092], ["Hf", 0.4852, 0.3253, 0.6972], ["O", 0.6136, 0.2554, 0.7773], ["O", 0.654, 0.3357, 0.6728], ["O", 0.7725, 0.8144, 0.7298], ["Sc", 0.4594, 0.2173, 0.8059], ["O", 0.8579, 0.0915, 0.9042], ["O", 0.8455, 0.3578, 0.9016], ["O", 0.9613, 0.103, 0.7353], ["O", 0.1866, 0.8457, 0.9573], ["O", 0.0858, 0.8229, 0.7253], ["Sc", 0.812, 0.0047, 0.7005], ["Hf", 0.7307, 0.838, 0.8722], ["Sc", 0.7553, 0.053, 0.8204], ["O", 0.6671, 0.3592, 0.9569], ["O", 0.1571, 0.8322, 0.6698], ["Sc", 0.9526, 0.6241, 0.805], ["O", 0.1933, 0.0836, 0.7253], ["O", 0.1421, 0.9928, 0.8984], ["Sc", 0.0071, 0.8375, 0.9307], ["O", 0.5221, 0.5059, 0.6712], ["O", 0.3647, 0.1821, 0.9583], ["O", 0.52, 0.6385, 0.7848], ["O", 0.1104, 0.3055, 0.9052], ["O", 0.8132, 0.1604, 0.6737], ["Hf", 0.6631, 0.6593, 0.6998], ["O", 0.3776, 0.9072, 0.727], ["Sc", 0.4858, 0.6368, 0.9363], ["O", 0.0676, 0.3583, 0.7176], ["O", 0.8579, 0.1549, 0.9607], ["O", 0.7593, 0.5683, 0.7892], ["Sc", 0.1952, 0.6825, 0.9296]]}, "definitions": "The barrier for holes is the channel's valence edge less the insulator's, and that for electrons is the insulator's conduction edge less the channel's. By our own rule, the glass's valence edge passes over one filled level for every 20 anions, which in oxides usually puts it 0.2 to 0.7 eV under the highest, and with nitrogen can put it further. Its conduction edge passes over up to as many empty levels that are spread over fewer than ten atoms.", "run_times": ["r²SCAN and HSE06 on the channel's crystal (4 atoms): 11 s on 16 vCPUs (Intel Xeon).", "melt, quench and vibrations of the glass with PET-MAD, 6 runs (106 atoms): 2,144 to 2,496 s each on 4 vCPUs (AMD EPYC).", "r²SCAN relaxation of the glass in the DFT code, 6 runs (106 atoms): 123 to 432 s each on 16 vCPUs (AMD EPYC).", "levels of the glass in the DFT code, once with HSE06 and twice with dielectric-dependent PBE0, 6 runs (106 atoms): 331 to 593 s each on 16 vCPUs (AMD EPYC).", "melt and quench of the insulator on the channel with PET-MAD, 10 runs (283 atoms): 889 to 1,781 s each on 16 vCPUs (AMD EPYC, Intel Xeon).", "r²SCAN relaxation of the stack in the DFT code, 10 runs (373 atoms): 397 to 949 s each on 16 vCPUs (AMD EPYC, Intel Xeon)."]}